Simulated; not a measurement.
{"formula": "Y3Rh2Au", "space_group": "P4/mmm", "property": "optical response and colour of a metal", "method": {"name": "r²SCAN", "program": "dft", "known_error": "In our tests on 21 metals, its reflectance near 633 nm missed the measured one by 4 percentage points in the median, but by 19 to 28 in copper, TiN and AuAl₂, and in an earlier test by 38 in VN."}, "notes": ["The spectrum is that of independent particles, without local fields or spin–orbit coupling. The free electrons' damping isn't calculated, but taken as 0.1 eV. The transitions between bands are smeared by 0.1 eV, and their lifetimes, which would smooth peaks and dips, are left out.", "A reflectance is a flat surface's at normal incidence, and the colour is that of its mirror reflection in daylight. They and ε are means over polarisations. The film is free-standing and has that mean ε, and the sunlight is AM1.5G. The sphere is far smaller than the wavelength, and a value for a range is a mean over photon energy.", "The lowest plasmon is taken as the first energy at which ε₁ rises through zero with an ε₂ under 2, or under 5 if that zero is sharp. The strongest peak of energy loss can lie far higher. Over 8 eV ε₁ often grazes zero, so the plasmon can be many eV wide, and another zero could have counted. Its energy hasn't been tested against measurement."], "structure": {"cell": {"a": 3.441, "c": 10.641}, "sites": [["Y", "1a", 0, 0, 0], ["Y", "2g", 0, 0, 0.3202], ["Rh", "2h", 0.5, 0.5, 0.1623], ["Au", "1d", 0.5, 0.5, 0.5]], "relaxed_in": "r²SCAN", "starting_structure": "a calculated one from the Alexandria database"}, "values": {"unscreened_plasma_energy_of_free_electrons_eV": 5.24, "least_unscreened_plasma_energy_over_polarisations_eV": 5.18, "polarisation_of_plasmon_and_onset": "none, as they are those of the mean ε", "lowest_plasmon_eV": 11.49, "interband_onset_eV": null, "reflectance_percent": {"450 nm": 34, "550 nm": 43, "633 nm": 56, "650 nm": 58}, "permittivity_at_633_nm": {"ε1": -5.8, "ε2": 8.8}, "interband_ε2": {"0.5 eV": 51, "0.75 eV": 35, "1 eV": 26, "1.25 eV": 18, "1.5 eV": 13, "2 eV": 8.0, "3 eV": 8.5, "5 eV": 8.8}, "plasmonic_quality_−ε1/ε2_at_633_nm": 0.66, "colour_CIELAB": {"L*": 73, "a*": 8, "b*": 13, "C*": 15}, "sunlight_absorbed_by_an_opaque_piece_percent": 39, "daylight_through_a_10_nm_film_percent": 49, "width_of_hyperbolic_range_eV": 0.0, "absorption_of_a_small_sphere_in_water_um2_per_um3": {"400 to 700 nm": 26, "700 to 1350 nm": 6.5}, "mean_interband_ε2_from_800_to_2500_nm": 27}, "ground_state": {"method": "r²SCAN", "program": "dft", "energy_above_hull_meV_per_atom": 18, "magnetic_order": "none"}, "notes_on_the_results": {"notes": ["The free electrons' plasma energy is 5.24 eV (5.2 across c and 5.4 along c). The mean ε₁ first rises through zero at 2.38 eV, but with an ε₂ of 6.5 that is too damped to count as a plasmon. The lowest zero that is sharp, or has little loss, is the plasmon at 11.49 eV.", "Up to 8 eV, the mean ε₂ of the transitions between bands has a local peak of 12 at 4.3 eV. It is already over 1 at 0.3 eV, the lowest energy that is looked at, so no onset is given. A clear window, in which it stays under 1 just above the plasmon, is looked for only where the plasmon lies under 5 eV.", "At 633 nm, by axis, ε is −3.8 + 7.8i across c and −9.8 + 11i along c. Depending on the polarisation, it reflects 51% across c and 67% along c, a contrast of 16 points.", "Between 0.5 and 5 eV, a small sphere of it in water absorbs with its most prominent peak at 2.38 eV, where its cross-section for each volume is 31 μm² per μm³ and ε is −3.5 + 5.5i for the polarisation that absorbs most. By 5 eV that cross-section has risen further, to 54. The sphere's plasmon needs ε₁ near −3.5 and a small ε₂.", "From 2.25 eV to 2.61 eV, ε₁ is negative for one polarisation and positive for another, and that is the widest of several such stretches. But to count as hyperbolic it has to be larger in size than ε₂ in both, and no such range is 0.05 eV wide. Within that stretch it comes nearest at 2.47 eV, where ε is 2.5 + 7.7i across c and −1.9 + 5.2i along c."]}, "run_times": {"this_property": ["r²SCAN single point with independent-particle optics (6 atoms, 486 k-points, 108 bands, k·p interpolation between the k-points): 58 s on 4 vCPUs (AMD EPYC)."]}}